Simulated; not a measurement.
{"material": "ZrO2 with Sr on 6.25% of the cation sites and compensating vacancies on 3.12% of the O sites, as a (111) film at 0% biaxial strain", "series": ["ZrO2 with n Sr on cation sites and n anion vacancies, in a cell of 32 formula units, as a (111) film at 0% strain: the number n changes", "Fluorite oxides with 2 Sr on cation sites and 2 anion vacancies, in a cell of 32 formula units, as a (111) film at 0% strain: the host changes", "ZrO2 with 2 X on cation sites and 2 anion vacancies, in a cell of 32 formula units, as a (111) film at 0% strain: the element X changes", "ZrO2 with 2 Sr on cation sites and 2 anion vacancies, in a cell of 32 formula units, as a (111) film: the strain changes"], "method": "Plane-wave PAW DFT in our DFT code, with static nuclei, in a neutral periodic cell of 32 formula units, Zr30Sr2O62. Structures were searched with the learned potential PET-MAD, which also proposed the steps, and relaxed on r²SCAN+rVV10's forces at the k-point (¼, ¼, ¼). Values in r²SCAN, PBEsol and LDA are each relaxed again in that functional, on its own lattice, and HSE06's are single points on the r²SCAN+rVV10 structures. Energies, gaps and charges are taken on four k-points that include Γ, after a search for lower electronic states, which also tries spin in the main method, and in the others if the gap is narrow. A gap is between the last filled and the first empty level there, a defect's included. The smooth cutoff is centred at 570 eV, or 510 eV in HSE06. The film is a bulk cell with no surfaces, whose plane is held at this strain from the same composition's stress-free polar phase (positive is tensile). It can stretch and shear out of that plane. The polar phase's long axis is a, its polar and spacer layers alternate along b, and its polar axis is c. Space groups are those of the pure oxides. Each phase was tested for a plateau by relaxing its atoms further, towards 0.001 eV/Å, and then its cell if they moved, and any fall of over 0.5 meV per formula unit was kept. The cations are in one fixed quasi-random arrangement. Coordinations are Hoppe's effective ones, with their weighted bond lengths. PET-MAD tried each compensating vacancy or guest anion on each site in turn, separately in each stress-free phase. With several such vacancies that reaches only a few of their arrangements, so a phase's lowest one may lie several to tens of meV per formula unit under the one that is given. The search for the tetragonal phase leans against forms in which Hf and Zr lose their eighth bond, and of two searches for a sevenfold phase, one that keeps it whole is preferred to one that half collapses. Each rival phase is clamped to the same plane, in the lowest of the orientations that fit it best. The polar phase has the film's named orientation, and is listed again in its own lowest one, which is the fair match for its rivals. Lattices are in the first one's axes. The orientations that are tried follow the pure phase's shape and symmetry, so with dopants or vacancies an untried one can lie lower. The other methods keep the main one's orientations, which needn't be their lowest, as the functionals differ in how far they favour a denser one. A phase that wasn't found may last in an orientation that fits less well. Two cells' levels are lined up by the mean electrostatic potential at their O atoms. There is no vibrational, surface or interface energy.", "known_errors": ["The checks against measurements give mean differences, for r²SCAN+rVV10 unless another method is named. Our marks were set beforehand. A value's is in brackets, and changes between compositions or stresses have to be within 50% of their size, with 80% going the right way.", "The polar phase's lattice constants, against measured ones of HfO2 with Ce, Y or Zr and of ZrO2: 0.6% off on 16 values (mark 1%). This met our marks.", "The HSE06 gap, against a film of Hf0.5Zr0.5O2: 6% too high on 1 value (mark 10%). This met our marks.", "The tetragonal phase's energy over the monoclinic's at 0 K, against the heats of that change in hot HfO2 and ZrO2: 28% too high on 2 values (mark 30%); the change is 98% off. This missed our marks.", "Whether the dopants with which one lab found a high remanent polarisation (Y, La, Sr, Ba, Nd, Sm and Er) favour polar over monoclinic HfO2, at 6.25%, more than those with a low one (Al, Ga, In, Mg, Co and Ni): 42 of 42 pairs go the right way. This met our marks. The order within either group wasn't tested.", "Which way HfO2's phases move with more Y, Sr, Ba, Mg or Ce, against experiment: 5 of 6 go the right way. This met our marks. The wrong one is Mg's.", "Other dopants weren't checked, nor the effects of vacancies or strain.", "VASP's r²SCAN+rVV10 differs by 6% on 23 energies (of 36 meV per formula unit on average).", "In undoped crystals, on 33 energies (of 47 meV per formula unit on average), the differences from the RPA are 6% for r²SCAN+rVV10, 33% for r²SCAN, 13% for PBEsol, 35% for LDA and 50% for HSE06.", "A doped cell's stress-free phases are searched twice, the second time harder. So a lower form may remain.", "Another quasi-random arrangement of the dopants changed 84 energies between phases by 24% on average, and 28 meV per formula unit at most."], "doubts": ["Some of these results are doubtful; see the notes after them."], "lowest_of_these": {"r²SCAN+rVV10": "antipolar", "r²SCAN": "antipolar", "PBEsol": "antipolar", "HSE06": "antipolar"}, "phases": {"polar orthorhombic (Pca2₁)": {"search": "PET-MAD relaxed 17 starts, of which 17 kept this phase, and r²SCAN+rVV10 refined 1.", "r²SCAN+rVV10": {"a_b_c_A": [5.292, 5.066, 5.135], "volume_per_cation_site_A3": 34.42, "by_element": {"Sr": {"coordination": 6.2, "bond_A": 2.455}, "Zr": {"coordination": 6.5, "bond_A": 2.139, "bader_charge_e": 2.68}, "O": {"coordination": 3.3, "bond_A": 2.142, "bader_charge_e": -1.35}}, "mean_anion_shifts_from_fluorite_A": {"tetragonal_along_a": 0.347, "polar_along_c": 0.275, "antipolar_along_c": 0.272}, "mean_stress_in_the_plane_GPa": -0.1, "rms_shift_from_the_pure_phase_A": 0.15}, "r²SCAN": {"a_b_c_A": [5.307, 5.079, 5.15]}, "PBEsol": {"a_b_c_A": [5.277, 5.057, 5.123]}, "LDA": {"a_b_c_A": [5.231, 5.021, 5.082]}, "gap_eV": {"r²SCAN+rVV10": 3.94, "r²SCAN": 3.99, "PBEsol": 3.49, "LDA": 3.46, "HSE06": 5.04}, "lowest_sites_found": [{"what": "anion vacancy", "bonded_sites": ["Sr", "Zr", "Zr"], "nearest_dopant_A": 2.0, "nearest_vacancy_A": 7.0}, {"what": "anion vacancy", "bonded_sites": ["Sr", "Zr", "Zr"], "nearest_dopant_A": 2.0, "nearest_vacancy_A": 7.0}]}, "monoclinic (P2₁/c)": {"search": "PET-MAD relaxed 2 starts, of which 0 kept this phase, and r²SCAN+rVV10 refined 1.", "not_found": "In r²SCAN+rVV10 it relaxed to a structure nearer to the tetragonal phase. It ended 0.35 Å rms from the pure tetragonal phase, with 4 atoms over 0.7 Å from its sites, and 19% of the way to the polar phase. That end lies at -4.2 meV per formula unit from the polar phase."}, "antipolar orthorhombic (Pbca)": {"search": "PET-MAD relaxed 22 starts, of which 18 kept this phase, and r²SCAN+rVV10 refined 2.", "r²SCAN+rVV10": {"a_b_c_A": [5.276, 5.053, 5.17], "angles_deg": [89.7, 89.8, 90.3], "volume_per_cation_site_A3": 34.46, "by_element": {"Sr": {"coordination": 7.3, "bond_A": 2.532, "bader_charge_e": 1.61}, "Zr": {"coordination": 6.5, "bond_A": 2.141, "bader_charge_e": 2.68}, "O": {"coordination": 3.3, "bond_A": 2.144, "bader_charge_e": -1.35}}}, "r²SCAN": {"a_b_c_A": [5.291, 5.065, 5.184], "angles_deg": [89.8, 89.8, 90.4]}, "PBEsol": {"a_b_c_A": [5.265, 5.041, 5.159], "angles_deg": [89.8, 89.8, 90.3]}, "gap_eV": {"r²SCAN+rVV10": 4.16, "r²SCAN": 4.17, "PBEsol": 3.65, "HSE06": 5.28}, "last_filled_and_first_empty_levels'_shifts_from_the_polar_phase_eV": {"HSE06": [-0.06, 0.18]}, "lowest_sites_found": [{"what": "anion vacancy", "bonded_sites": ["Zr", "Zr", "Zr"], "nearest_vacancy_A": 5.3}, {"what": "anion vacancy", "bonded_sites": ["Zr", "Zr", "Zr"], "nearest_vacancy_A": 5.3}]}, "tetragonal (P4₂/nmc)": {"search": "PET-MAD relaxed 19 starts, of which 19 kept this phase, and r²SCAN+rVV10 refined 3.", "r²SCAN+rVV10": {"a_b_c_A": [5.202, 5.102, 5.133], "angles_deg": [89.6, 91.0, 90.6], "volume_per_cation_site_A3": 34.05, "by_element": {"Sr": {"coordination": 7.8, "bond_A": 2.464, "bader_charge_e": 1.59}, "Zr": {"coordination": 6.6, "bond_A": 2.153, "bader_charge_e": 2.69}, "O": {"coordination": 3.4, "bond_A": 2.163, "bader_charge_e": -1.35}}, "mean_stress_in_the_plane_GPa": 0.6, "rms_shift_from_the_pure_phase_A": 0.21, "share_of_Hf_and_Zr_with_eight_bonds_of_those_that_vacancies_allow": 0.89}, "r²SCAN": {"a_b_c_A": [5.221, 5.113, 5.145], "angles_deg": [89.7, 91.0, 90.6]}, "PBEsol": {"a_b_c_A": [5.18, 5.091, 5.123], "angles_deg": [89.6, 91.1, 90.7]}, "LDA": {"a_b_c_A": [5.129, 5.052, 5.082], "angles_deg": [89.6, 91.2, 90.8]}, "gap_eV": {"r²SCAN+rVV10": 4.51, "r²SCAN": 4.51, "PBEsol": 3.99, "LDA": 4.0, "HSE06": 5.65}, "last_filled_and_first_empty_levels'_shifts_from_the_polar_phase_eV": {"HSE06": [-0.09, 0.53]}, "lowest_sites_found": [{"what": "anion vacancy", "bonded_sites": ["Zr", "Zr", "Zr", "Zr"], "nearest_dopant_A": 4.0, "nearest_vacancy_A": 5.3}, {"what": "anion vacancy", "bonded_sites": ["Zr", "Zr", "Zr", "Zr"], "nearest_dopant_A": 4.0, "nearest_vacancy_A": 5.3}]}, "best-oriented polar": {"search": "PET-MAD relaxed 22 starts, of which 22 kept this phase, and r²SCAN+rVV10 refined 3.", "r²SCAN+rVV10": {"a_b_c_A": [5.292, 5.066, 5.135], "volume_per_cation_site_A3": 34.42, "by_element": {"Sr": {"coordination": 6.2, "bond_A": 2.455}, "Zr": {"coordination": 6.5, "bond_A": 2.139, "bader_charge_e": 2.68}, "O": {"coordination": 3.3, "bond_A": 2.142, "bader_charge_e": -1.35}}, "mean_stress_in_the_plane_GPa": 0.0}, "r²SCAN": {"a_b_c_A": [5.307, 5.079, 5.15]}, "PBEsol": {"a_b_c_A": [5.277, 5.057, 5.123]}, "LDA": {"a_b_c_A": [5.231, 5.021, 5.082]}, "gap_eV": {"r²SCAN+rVV10": 3.94, "r²SCAN": 3.99, "PBEsol": 3.49, "LDA": 3.46, "HSE06": 5.04}, "last_filled_and_first_empty_levels'_shifts_from_the_polar_phase_eV": {"HSE06": [0.0, 0.0]}}, "non-polar orthorhombic (Pbcn)": {"not_found": "It wasn't found without stress, so it wasn't tried as a film."}}, "r²SCAN+rVV10_structure_of_the_polar_phase": {"cell_A": [[10.584, -0.001, 0.002], [-0.003, 10.132, 0.002], [-0.003, -0.001, 10.27]], "fractional_positions": {"Sr": "0.0011 0.9887 0.0024; 0.2492 0.4909 0.2474", "Zr": "0.0175 0.0110 0.4968; 0.9825 0.2452 0.2481; 0.9813 0.2449 0.7510; 0.0133 0.5170 0.0035; 0.0188 0.5073 0.4981; 0.9902 0.7399 0.2555; 0.9905 0.7324 0.7317; 0.2342 0.0165 0.2544; 0.2331 0.0057 0.7464; 0.2553 0.2327 0.9813; 0.2647 0.2393 0.5057; 0.2336 0.5088 0.7508; 0.2674 0.7455 0.9996; 0.2686 0.7435 0.4976; 0.5136 0.0132 0.0037; 0.5179 0.0082 0.5028; 0.5012 0.2368 0.2616; 0.4852 0.2433 0.7514; 0.5079 0.5093 0.9959; 0.5135 0.5139 0.4978; 0.4840 0.7461 0.2506; 0.4841 0.7434 0.7491; 0.7431 0.0107 0.2460; 0.7360 0.0120 0.7479; 0.7633 0.2461 0.9999; 0.7687 0.2430 0.5009; 0.7351 0.5109 0.2559; 0.7327 0.5105 0.7521; 0.7469 0.7378 0.0116; 0.7652 0.7455 0.5025", "O": "0.1443 0.1595 0.1314; 0.1174 0.1530 0.3768; 0.1318 0.1431 0.6239; 0.1206 0.1541 0.8660; 0.0496 0.4117 0.1735; 0.1770 0.4051 0.4565; 0.0631 0.4162 0.6903; 0.1871 0.4175 0.9450; 0.1211 0.6692 0.1151; 0.1170 0.6481 0.3798; 0.1357 0.6451 0.6225; 0.1122 0.6456 0.8688; 0.0712 0.9172 0.2207; 0.1917 0.9206 0.4457; 0.0627 0.9106 0.6864; 0.1925 0.9034 0.9169; 0.3869 0.1389 0.1248; 0.3723 0.1114 0.3752; 0.3874 0.1086 0.6253; 0.3666 0.1014 0.8731; 0.4209 0.3511 0.4160; 0.3152 0.3380 0.6869; 0.4262 0.3427 0.9280; 0.3920 0.6246 0.1167; 0.3780 0.6200 0.3809; 0.3825 0.6049 0.6266; 0.3633 0.6105 0.8727; 0.3263 0.8608 0.1701; 0.4337 0.8511 0.4235; 0.3217 0.8417 0.6757; 0.4448 0.8452 0.9253; 0.6357 0.1427 0.1278; 0.6235 0.1404 0.3788; 0.6350 0.1479 0.6271; 0.6106 0.1431 0.8790; 0.5363 0.4094 0.1758; 0.6720 0.4034 0.4234; 0.5665 0.4121 0.6800; 0.6790 0.4143 0.9284; 0.6308 0.6371 0.1310; 0.6185 0.6476 0.3779; 0.6345 0.6443 0.6275; 0.6120 0.6450 0.8770; 0.5803 0.9046 0.1707; 0.6865 0.9085 0.4242; 0.5715 0.9083 0.6751; 0.7026 0.9131 0.9286; 0.8762 0.1226 0.1306; 0.8690 0.1055 0.3771; 0.8849 0.1092 0.6231; 0.8559 0.1232 0.8673; 0.8020 0.3461 0.1796; 0.9265 0.3459 0.4250; 0.8145 0.3468 0.6740; 0.9244 0.3577 0.9227; 0.8755 0.6083 0.1263; 0.8644 0.6092 0.3756; 0.8825 0.6027 0.6246; 0.8671 0.6465 0.8788; 0.8346 0.8524 0.1596; 0.9346 0.8379 0.4406; 0.8210 0.8433 0.6837"}}, "notes_on_the_results": {"doubts": ["In LDA, the antipolar phase distorted past our own limits for counting it as that phase. It ended 0.46 Å rms from the pure antipolar phase, with 11 atoms over 0.7 Å from its sites, and 49% of the way to the cubic phase."]}, "run_times": ["one phase's search with PET-MAD, and its r²SCAN+rVV10 relaxations in our DFT code, 5 runs (94 atoms): 1,085 to 2,612 s each on 4 vCPUs (AMD EPYC).", "one phase's search with PET-MAD, and its r²SCAN+rVV10 relaxations in our DFT code, 5 runs (94 atoms): 1,723 to 3,641 s each on 8 vCPUs (AMD EPYC).", "tighter r²SCAN+rVV10 relaxations of the phases in our DFT code, 5 runs (94 atoms): 46 to 59 s each on 8 vCPUs (AMD EPYC, AMD EPYC 9755).", "one phase's r²SCAN+rVV10 relaxations in our DFT code as a clamped film, with starts and steps from PET-MAD, 5 runs (94 atoms): 224 to 582 s each on 8 vCPUs (AMD EPYC, AMD EPYC 9755, Intel Xeon).", "r²SCAN+rVV10 single points in our DFT code, with a search for lower electronic states and Bader charges (94 atoms): 1,354 s on 8 vCPUs (AMD EPYC 9755).", "the phases, bands and saddle relaxed again in r²SCAN, in our DFT code, with steps from PET-MAD (94 atoms): 583 s on 8 vCPUs (AMD EPYC 9755).", "tighter r²SCAN relaxations of the phases in our DFT code (94 atoms): 206 s on 8 vCPUs (AMD EPYC 9755).", "r²SCAN single points in our DFT code, with a search for lower electronic states (94 atoms): 621 s on 8 vCPUs (AMD EPYC 9755).", "the phases, bands and saddle relaxed again in PBEsol, in our DFT code, with steps from PET-MAD (94 atoms): 472 s on 8 vCPUs (AMD EPYC 9755).", "tighter PBEsol relaxations of the phases in our DFT code (94 atoms): 158 s on 8 vCPUs (AMD EPYC 9755).", "PBEsol single points in our DFT code, with a search for lower electronic states (94 atoms): 112 s on 8 vCPUs (AMD EPYC 9755).", "the phases, bands and saddle relaxed again in LDA, in our DFT code, with steps from PET-MAD (94 atoms): 588 s on 8 vCPUs (AMD EPYC 9755).", "tighter LDA relaxations of the phases in our DFT code (94 atoms): 91 s on 8 vCPUs (AMD EPYC 9755).", "LDA single points in our DFT code, with a search for lower electronic states (94 atoms): 103 s on 8 vCPUs (AMD EPYC 9755).", "HSE06 single points in our DFT code, with a search for lower electronic states (94 atoms): 47 s on one H100."]}